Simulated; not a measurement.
{"formula": "LaNb7O19", "space_group": "P321", "property": "surface energy and band edges", "of": {"face": "(1 0 -1 0)", "termination": "2 O, with O at 0.11 Å and 3 O at 0.30 Å beneath it as cut"}, "method": {"name": "r²SCAN on a slab, with HSE06 for the band edges that are marked so", "program": "dft", "known_error": "In our tests on ten faces, ionisation energies were on average 0.4 eV off in HSE06 and 0.8 in r²SCAN, and up to 1.1 and 1.7 too low (MgO), and seven faces' affinities 0.3 and 0.4 eV off on average, and up to 0.9 and 1.2; the surface energy is untested."}, "notes": ["The band edges are the crystal's own, and leave out the face's states in the gap.", "The cut breaks 15.9 Nb–O (1.93 to 2.51 Å) and 3.2 La–O (2.45 to 2.50 Å) bonds per nm², for the two new faces together.", "The slab is bare and stoichiometric. A learned potential (PET-OMat) chose its cut and starting positions, from which r²SCAN relaxed it, with its middle held. A reconstruction may have been missed.", "The remaining notes are on the crystal's structure and ground state.", "The gap in r²SCAN is typically 20 to 30% too narrow, by our tests."], "structure": {"cell": {"a": 6.255, "c": 20.11}, "sites": [["La", "2d", "1/3", "2/3", 0.1537], ["Nb", "2d", "1/3", "2/3", 0.8414], ["Nb", "3e", 0.6448, 0, 0], ["Nb", "3f", 0.359, 0, 0.5], ["Nb", "6g", 0.0004, 0.359, 0.3124], ["O", "2d", "1/3", "2/3", 0.0226], ["O", "2d", "1/3", "2/3", 0.2854], ["O", "2d", "1/3", "2/3", 0.511], ["O", "2d", "1/3", "2/3", 0.6821], ["O", "3e", 0.2429, 0, 0], ["O", "3f", 0.757, 0, 0.5], ["O", "6g", -0.0002, 0.7546, 0.6927], ["O", "6g", 0.0347, 0.4133, 0.4032], ["O", "6g", 0.0537, 0.4287, 0.7907], ["O", "6g", 0.0575, 0.6206, 0.9058]], "relaxed_in": "r²SCAN", "starting_structure": "a measured one from the Crystallography Open Database", "slab": {"atoms": 162, "thickness_A": 16.3, "surface_cell": {"a": 6.25, "b": 20.11, "gamma": 90.0}}}, "values": {"surface_energy_J_per_m2": 1.09, "ionisation_energy_eV": 6.68, "electron_affinity_eV": 4.04, "ionisation_energy_hse06_eV": 7.37, "electron_affinity_hse06_eV": 3.78, "gap_at_face_eV": 2.44, "filled_surface_states_above_valence_top_eV": 0.2, "tensile_surface_stress_averaged_over_directions_N_per_m": 2.9, "outer_atoms_move_out_from_slab_middle_A": {"O": {"least": 0.14, "greatest": 0.27}}}, "ground_state": {"method": "r²SCAN", "program": "dft", "energy_above_hull_meV_per_atom": 0, "magnetic_order": "none"}, "run_times": {"this_property": ["The learned potential PET-OMat, first guess at the structure, which DFT may not use (54 atoms): 17 s on 4 vCPUs (AMD EPYC).", "The learned potential PET-OMat, screening and relaxations of candidate slabs, 4 runs: from 5.2 min (at most 128 atoms, 1 face) to 16 min (at most 200 atoms, 4 faces) on 16 vCPUs (AMD EPYC), summing to 37 min.", "r²SCAN single point, 18 runs: from 26 s (108 atoms, 2 k-points, cell with vacuum) to 11 min (162 atoms, 27 k-points, cell with vacuum) on 16 vCPUs (AMD EPYC), summing to 58 min.", "r²SCAN single point, 3 runs (54 atoms, 20 k-points): 61 to 86 s each on 4 vCPUs (AMD EPYC), summing to 3.9 min.", "r²SCAN relaxation in a fixed cell, 6 runs (3 k-points, cell with vacuum): from 81 s (108 atoms, 9 steps) to 4.8 min (162 atoms, 11 steps) on 16 vCPUs (AMD EPYC), summing to 15 min.", "r²SCAN single point with band energies, 4 runs: from 19 s (54 atoms, 36 k-points, bands at 1 k-point) to 3.5 min (162 atoms, 4 k-points, bands at 11 k-points, cell with vacuum) on 16 vCPUs (AMD EPYC), summing to 10 min.", "r²SCAN single point with band energies (54 atoms, 16 k-points, bands at 1 k-point): 26 s on 4 vCPUs (AMD EPYC).", "HSE06 single point with band energies (54 atoms, 36 k-points, bands at 1 k-point): 2.2 min on 32 vCPUs (AMD EPYC).", "HSE06 single point, 2 runs (108 atoms, 2 k-points, cell with vacuum): 59 to 63 min each on 16 vCPUs (AMD EPYC).", "HSE06 single point (108 atoms, 2 k-points, cell with vacuum): 33 min on 32 vCPUs (AMD EPYC).", "Together these used 84 vCPU-hours.", "These runs were for 5 cuts of its faces together."]}}